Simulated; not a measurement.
{"formula": "BiSe2", "space_group": "C2/m", "property": "orbital make-up of the electronic states", "method": {"name": "r²SCAN+rVV10, with Löwdin's projections of the states", "program": "our DFT code", "known_error": "In our tests on 61 crystals, our DFT code and VASP agreed within 0.05 eV on a centre and 1 point on a share nine times in ten, but another choice of orbitals often changes a share by 10 to 60% of itself, and typically moves a centre by 0.1 eV, or by 0.3 for an early metal's d and 0.7 for a metal's p."}, "notes": ["Our DFT code projects the states on free atoms' orbitals, made orthogonal by Löwdin's method, and our own script averages over energy, so counts and shares are approximate.", "A shell's centre is the mean energy of the middle 80% of its filled states, over all its element's atoms, and its marks are the means around their 10% and 90% points. Its count includes its share of the bonds, so a formally empty shell has one too.", "Energies are from the valence-band top, and states are counted down to −17 eV. A shell may have gaps between its marks, so its centre is a mean and needn't be a level. Weight in a distant band can pull a mark far out, and the centre too.", "The shares of the highest filled and the lowest empty state are means over any states that are degenerate with them. Those within 0.3 eV can differ, since a flatter band nearby can outweigh that state.", "The rest of the states lies in shells that aren't named, such as most elements' outer s, or in no orbital, as between the atoms.", "These states are calculated without spin–orbit coupling, which would split Bi 6p and Se 4p, and could mix or swap the make-up of the band edges.", "The remaining notes are on the crystal's structure and ground state.", "A crystal with this formula and space group has been made, but this one began from another, predicted structure, and needn't have the same arrangement of atoms.", "The ground state's two gaps alone don't show whether spin–orbit coupling has inverted the bands.", "Without spin–orbit coupling, the gap in r²SCAN+rVV10 of a compound of Pb, Bi or Po can be far wider than the real one, as it is in PbTe and Bi₂Te₃.", "With spin–orbit coupling a gap in r²SCAN+rVV10 is usually too narrow, unless the bands are inverted, so it needn't be nearer the real one than the gap without."], "caution": "The crystal's structure or ground state is in some doubt; see the notes after the results.", "structure": {"cell": {"a": 9.819, "b": 4.335, "c": 8.095, "beta": 94.78}, "sites": [["Bi", "4i", 0.1917, 0, 0.2197], ["Se", "4i", 0.1305, 0, 0.8544], ["Se", "4i", 0.3869, 0, 0.5338]], "relaxed_in": "r²SCAN+rVV10", "starting_structure": "a calculated one from the Alexandria database"}, "values": {"filled_shells": {"Bi 6s": {"electrons_per_atom": 2.0, "centre_eV": -10.55, "lower_mark_eV": -13.5, "upper_mark_eV": -4.4}, "Bi 6p": {"electrons_per_atom": 2.3, "centre_eV": null, "lower_mark_eV": null, "upper_mark_eV": -1.8}, "Se 4p": {"electrons_per_atom": 4.4, "centre_eV": -2.62, "lower_mark_eV": -5.8, "upper_mark_eV": -0.7}}, "shares_within_0.3_eV_of_the_valence_band_top_percent": {"Se 4p": 88, "Bi 6s": 6, "Bi 6p": 4, "the rest": 2}, "shares_within_0.3_eV_of_the_conduction_band_bottom_percent": {"Bi 6p": 59, "Se 4p": 24, "Bi 6s": 1, "the rest": 16}, "shares_of_the_highest_filled_state_percent": {"Se 4p": 86, "Bi 6s": 11, "Bi 6p": 2, "the rest": 1}, "shares_of_the_lowest_empty_state_percent": {"Bi 6p": 65, "Se 4p": 18, "Bi 6s": 1, "the rest": 15}}, "ground_state": {"method": "r²SCAN+rVV10", "program": "our DFT code", "energy_above_hull_meV_per_atom": 76, "magnetic_order": "none"}, "notes_on_the_results": {"notes": ["Part of Bi 6p lies far down, among the s bands, which pull its lower mark down to −10.8 eV, and can pull its centre too, which comes out at −4.04 eV, so neither is given as a value.", "The remaining notes are on the crystal's structure and ground state.", "Another structure of this formula, one from the Materials Project in space group C2/m too but with its atoms arranged differently, lies 61 meV per atom below the crystal."]}, "run_times": {"this_property": ["Our DFT code, r²SCAN+rVV10 single point with density of states (6 atoms, 256 k-points, 1,372-point k-mesh for the density of states): 22 s on 16 vCPUs (AMD EPYC)."]}}